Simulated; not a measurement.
{"formula": "NiFe(BO3)2", "space_group": "R-3", "property": "magnetic moments under pressure", "method": {"name": "r²SCAN+U (U = 2.4 eV on Ni and 2.5 eV on Fe), from cells of slightly less and more volume with the shape and atoms relaxed, at 0 K", "program": "dft", "known_error": "In our tests of r²SCAN on three strongly magnetic metals, the net moment's fall with pressure was within 12% of the measured one in two of them, but three times too small in YFe₂, and in 29 crystals whose d ln m/d ln V was 1 or more, another meta-GGA found no magnetic order in half, and typically differed by a factor of two in the rest."}, "notes": ["The remaining notes are on the crystal's structure and ground state.", "r²SCAN+U can choose the wrong magnetic order, or give one to a crystal that really has none."], "caution": "The crystal's structure or ground state is in some doubt; see the notes after the results.", "values": {"log_moment_slope_with_log_volume": 0.4, "hydrostatic_bulk_modulus_GPa": 160}, "structure": {"cell": {"a": 4.598, "c": 14.407}, "sites": [["Ni", "3a", 0, 0, 0], ["Fe", "3b", 0, 0, 0.5], ["B", "6c", 0, 0, 0.2499], ["O", "18f", 0.0031, 0.3001, 0.2495]], "relaxed_in": "r²SCAN+U (U = 2.4 eV on Ni and 2.5 eV on Fe)", "starting_structure": "a calculated one from the Open Quantum Materials Database"}, "ground_state": {"method": "r²SCAN+U", "program": "dft", "energy_above_hull_meV_per_atom": 51, "magnetic_order": "ferromagnetic"}, "notes_on_the_results": {"notes": ["With 2% less and more volume (steps of 0.02 in ln V), and the shape and atoms relaxed, in the same magnetic order, the pressure changes by +3.36 and −3.02 GPa, which is a bulk modulus of 160 GPa. Each 1% of volume changes a by 0.23% and c by 0.54%.", "The integral of the spin density's size, which is 0.63 μB per atom, changes by −0.76% when squeezed and by +0.83% when stretched, so d ln m/d ln V is 0.40. The net moment doesn't change.", "The remaining notes are on the crystal's structure and ground state.", "The Fe ions lie on a symmetry axis and, by a rough count from the net moment, may have their d level partly filled, and no run started from a Jahn–Teller distortion that alternates from ion to ion. So r²SCAN+U could have missed a gap that needs such a distortion, or an order of the orbitals or charges.", "The crystal comes out as a metal with its U, which suits insulators: a U favours moments, and an order of charges or orbitals that would open a gap can be missed."]}, "run_times": {"this_property": ["r²SCAN+U relaxation in a fixed cell, 5 runs (10 atoms, 11×11×11 k-mesh, spin-polarised): from 24 s (2 steps) to 38 s (5 steps) on 16 vCPUs (AMD EPYC), summing to 2.4 min."]}}